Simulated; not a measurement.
{"formula": "Lu11Y5O24", "space_group": "P1", "property": "relaxed structure and formation energy", "method": {"name": "r²SCAN", "program": "dft", "known_error": "On oxides and halides in our tests, it missed measured formation enthalpies by 0.07 eV per atom and volumes by 1% on average. Its competing phases and elements may have used any of our builds. Put on one zero, their energies agreed within 0.13 meV per atom in nine of ten, but about one magnetic run in fifty ended in another state."}, "notes": ["A learned potential took the relaxation's first steps, and DFT finished it. No distortion of lower symmetry was looked for, except any that an order of spins or orbitals brings, so the crystal may be unstable against one.", "The hull is built from a list of measured and predicted phases of these elements, in the same method. Most of those were relaxed by a learned potential and then loosely by DFT, which in a few left the potential's cell as it was.", "In our tests the cohesive energies of 22 transition metals missed by 0.4 eV per atom on average, and a compound carries its elements' errors in proportion.", "A label such as Lu1 counts that element's sites, in the structure's order.", "The formation energy is relative to hcp Lu (ferromagnetic in r²SCAN, unlike the real metal; the moments lower that metal by about 25 meV per Lu atom), hcp Y (ferromagnetic in r²SCAN, unlike the real metal; the moments lower that metal by about 40 meV per Y atom) and O₂ molecules.", "The gap in r²SCAN is typically 20 to 30% too narrow, by our tests."], "values": {"formation_energy_eV_per_atom": -3.861, "energy_above_hull_meV_per_atom": 3, "cohesive_energy_eV_per_atom": 7.27, "band_gap_eV": 4.21, "gap_is_direct": true, "least_direct_gap_eV": 4.21, "density_g_per_cm3": 8.04, "volume_Å3_per_atom": 14.21, "magnetic_order": "none", "dimensions_of_bonding": 3, "is_polar": true, "nearest_neighbours_Å": {"Lu–O": 2.19, "Y–O": 2.21}, "neighbours": {"Lu1, Lu2, Lu3, Lu4, Lu5, Lu6, Lu7, Lu8, Lu9, Lu10 and Lu11": "6 O at 2.19 to 2.30 Å", "Y1, Y2, Y3, Y4 and Y5": "6 O at 2.21 to 2.34 Å", "O1, O9 and O21": "2 Lu at 2.20 to 2.25 Å and 2 Y at 2.27 to 2.33 Å", "O2, O3, O5, O6, O13, O14, O17, O23 and O24": "3 Lu at 2.19 to 2.30 Å and 1 Y at 2.24 to 2.34 Å", "O4, O12, O15 and O19": "4 Lu at 2.19 to 2.30 Å", "O7, O8 and O10": "3 Lu at 2.21 to 2.29 Å and 1 Y at 2.23 to 2.24 Å", "O11": "3 Y (1 at 2.22, 1 at 2.24 and 1 at 2.26 Å) and 1 Lu at 2.29 Å", "O16, O18 and O22": "2 Lu at 2.19 to 2.29 Å and 2 Y at 2.21 to 2.31 Å", "O20": "1 Lu at 2.21 Å and 3 Y (1 at 2.24, 1 at 2.28 and 1 at 2.31 Å)"}, "shortest_distances_of_other_pairs_Å": {"Lu–Lu": 3.43, "Lu–Y": 3.44, "Y–Y": 3.47}, "lowest_mixture_of_other_formulas": [{"formula": "Lu2O3", "space_group": "Ia-3", "share_of_atoms": 0.688, "formation_energy_eV_per_atom": -3.86, "structure_is_from": "the Materials Project"}, {"formula": "Y2O3", "space_group": "Ia-3", "share_of_atoms": 0.312, "formation_energy_eV_per_atom": -3.871, "structure_is_from": "the Materials Project"}], "energy_above_that_mixture_meV_per_atom": 3}, "structure": {"cell": {"a": 9.028, "b": 9.042, "c": 9.042, "alpha": 109.52, "beta": 109.45, "gamma": 109.41}, "sites": [["Lu", "1a", 0, 0, 0], ["Lu", "1a", 0.0011, 0.5001, 0.5024], ["Lu", "1a", 0.2473, 0.7806, 0.0295], ["Lu", "1a", 0.2516, 0.2852, 0.5383], ["Lu", "1a", 0.2836, 0.0335, 0.8172], ["Lu", "1a", 0.4664, 0.7502, 0.7844], ["Lu", "1a", 0.4975, 0.5643, 0.0638], ["Lu", "1a", 0.5005, 0.0684, 0.5697], ["Lu", "1a", 0.7168, 0.5331, 0.7526], ["Lu", "1a", 0.7489, 0.2827, 0.0324], ["Lu", "1a", 0.9661, 0.2509, 0.7842], ["Y", "1a", 0.0339, 0.817, 0.2834], ["Y", "1a", 0.2164, 0.5323, 0.2506], ["Y", "1a", 0.5319, 0.3139, 0.2836], ["Y", "1a", 0.7507, 0.7838, 0.5354], ["Y", "1a", 0.782, 0.0338, 0.3151], ["O", "1a", 0.0173, 0.0608, 0.2639], ["O", "1a", 0.0237, 0.297, 0.58], ["O", "1a", 0.0246, 0.0268, 0.7646], ["O", "1a", 0.2058, 0.7514, 0.7604], ["O", "1a", 0.2162, 0.511, 0.9873], ["O", "1a", 0.2408, 0.0475, 0.5705], ["O", "1a", 0.2627, 0.5223, 0.5055], ["O", "1a", 0.2792, 0.0501, 0.0736], ["O", "1a", 0.2978, 0.8201, 0.3049], ["O", "1a", 0.4773, 0.2723, 0.4947], ["O", "1a", 0.4794, 0.5434, 0.3032], ["O", "1a", 0.4898, 0.5122, 0.8064], ["O", "1a", 0.5093, 0.3142, 0.0184], ["O", "1a", 0.5163, 0.8237, 0.0618], ["O", "1a", 0.5225, 0.0112, 0.7949], ["O", "1a", 0.707, 0.0151, 0.5266], ["O", "1a", 0.7184, 0.7952, 0.7774], ["O", "1a", 0.7416, 0.2423, 0.2598], ["O", "1a", 0.7616, 0.3286, 0.8081], ["O", "1a", 0.7771, 0.7694, 0.2894], ["O", "1a", 0.7957, 0.5537, 0.5498], ["O", "1a", 0.9762, 0.5524, 0.2741], ["O", "1a", 0.9786, 0.7385, 0.9979], ["O", "1a", 0.9841, 0.2467, 0.0408]], "relaxed_in": "r²SCAN", "before_relaxation": {"source": "a guess, made by putting other elements into another crystal's structure, and relaxing or resizing it with learned potentials", "space_group": "P1", "cell": {"a": 9.031, "b": 9.035, "c": 9.036, "alpha": 109.47, "beta": 109.47, "gamma": 109.46}, "sites": [["Lu", "1a", 0, 0, 0], ["Lu", "1a", 0.001, 0.4995, 0.5024], ["Lu", "1a", 0.2468, 0.7795, 0.0284], ["Lu", "1a", 0.2515, 0.2847, 0.5384], ["Lu", "1a", 0.283, 0.0323, 0.8166], ["Lu", "1a", 0.4667, 0.7502, 0.7841], ["Lu", "1a", 0.4967, 0.563, 0.0631], ["Lu", "1a", 0.4999, 0.0671, 0.5688], ["Lu", "1a", 0.7161, 0.5325, 0.7527], ["Lu", "1a", 0.7481, 0.2819, 0.0317], ["Lu", "1a", 0.9651, 0.2501, 0.7833], ["Y", "1a", 0.0341, 0.8165, 0.2829], ["Y", "1a", 0.2156, 0.531, 0.2498], ["Y", "1a", 0.5317, 0.3126, 0.2832], ["Y", "1a", 0.7509, 0.7827, 0.5348], ["Y", "1a", 0.7818, 0.0328, 0.3146], ["O", "1a", 0.0172, 0.0601, 0.2633], ["O", "1a", 0.0228, 0.2957, 0.5795], ["O", "1a", 0.025, 0.0261, 0.7643], ["O", "1a", 0.2059, 0.7503, 0.7596], ["O", "1a", 0.2157, 0.5096, 0.9865], ["O", "1a", 0.2411, 0.0467, 0.5705], ["O", "1a", 0.2623, 0.5217, 0.5054], ["O", "1a", 0.279, 0.0491, 0.0731], ["O", "1a", 0.2974, 0.8195, 0.3044], ["O", "1a", 0.4766, 0.2717, 0.4944], ["O", "1a", 0.4788, 0.542, 0.303], ["O", "1a", 0.4895, 0.5119, 0.8065], ["O", "1a", 0.5081, 0.3133, 0.0178], ["O", "1a", 0.516, 0.823, 0.0612], ["O", "1a", 0.5222, 0.0106, 0.7945], ["O", "1a", 0.7065, 0.014, 0.5262], ["O", "1a", 0.7181, 0.795, 0.7769], ["O", "1a", 0.7411, 0.2411, 0.2587], ["O", "1a", 0.7608, 0.3278, 0.8071], ["O", "1a", 0.7768, 0.7679, 0.2883], ["O", "1a", 0.7961, 0.5525, 0.5503], ["O", "1a", 0.9763, 0.5517, 0.2739], ["O", "1a", 0.9782, 0.7379, 0.997], ["O", "1a", 0.9829, 0.2455, 0.0395]]}}, "notes_on_the_results": {"notes": ["Through its 6 O, each Lu shares edges with 2 to 6 Lu and 0 to 4 Y, and corners with 2 to 6 Lu (Lu–O–Lu 123 to 128°) and 0 to 4 Y. Through their 6 O, Y1 and Y5 each share edges with 4 Lu and 2 Y, and corners with 5 Lu and 1 Y (Y–O–Y 122 to 124°). Through their 6 O, Y2 and Y3 each share edges with 5 Lu and 1 Y, and corners with 4 Lu and 2 Y (Y–O–Y 123 to 125°). Through its 6 O, Y4 shares edges with 4 Lu and 2 Y, and corners with 4 Lu and 2 Y (Y–O–Y 122 to 123°).", "Another structure of this formula, one built by analogy with a form of Tm₁₁Y₅O₂₄, in space group C2, lies 1 meV per atom below the crystal, which counts as a tie, and has nearly the same volume.", "The relaxed crystal is itself among the listed phases, one built by analogy with a form of Dy₁₁Y₅O₂₄.", "No moments survive from a start with parallel spins.", "The band gap is direct, at Γ."]}, "run_times": {"relaxation_and_ground_state": ["The learned potential PET-MAD, first guess at the structure, which DFT may not use (40 atoms): 13 s on 4 vCPUs (AMD EPYC).", "r²SCAN single point, 2 runs (40 atoms): 47 s (3×3×3 k-mesh, spin-polarised) and 51 s (4×4×4 k-mesh) on 16 vCPUs (AMD EPYC).", "r²SCAN relaxation (40 atoms, 3×3×3 k-mesh, 4 steps): 29 s on 16 vCPUs (AMD EPYC).", "r²SCAN single point with band energies, 2 runs (40 atoms, 3×3×3 k-mesh): 26 s (bands at 7 k-points) and 74 s (bands at 80 k-points) on 16 vCPUs (AMD EPYC).", "Together these used 61 vCPU-minutes."]}}